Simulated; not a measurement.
{"formula": "MoCoB3", "space_group": "Cmcm", "property": "orbital make-up of the electronic states", "method": {"name": "r²SCAN, with Löwdin's projections of the states", "program": "our DFT code", "known_error": "In our tests on 61 crystals, our DFT code and VASP agreed within 0.05 eV on a centre and 1 point on a share nine times in ten, but another choice of orbitals often changes a share by 10 to 60% of itself, and typically moves a centre by 0.1 eV, or by 0.3 for an early metal's d and 0.7 for a metal's p."}, "notes": ["Our DFT code projects the states on free atoms' orbitals, made orthogonal by Löwdin's method, and our own script averages over energy, so counts and shares are approximate.", "A shell's centre is the mean energy of the middle 80% of its filled states, over all its element's atoms, and its marks are the means around their 10% and 90% points. Its count includes its share of the bonds, so a formally empty shell has one too.", "Energies are from the Fermi level, and states are counted down to −12 eV, or −17 for Mo 4d and B 2p. A shell may have gaps between its marks, so its centre is a mean and needn't be a level. Weight in a distant band can pull a mark far out, and the centre too.", "Densities of states are of both spins, and are converged to about 5%, except beside narrow peaks and in dips. Those at the Fermi level are averaged over about 0.1 eV, so beside a steep edge they take in its tail.", "The rest of the states lies in shells that aren't named, such as most elements' outer s, or in no orbital, as between the atoms. Most metals' empty p shells aren't projected on, so their neighbours' counts and shares take in part of that weight.", "The remaining notes are on the crystal's structure and ground state.", "r²SCAN puts the magnetic metals Cr, Fe and Co too low in energy beside many of their compounds, so one that has been made can seem unstable, most of all where that element is among its competing phases."], "structure": {"cell": {"a": 3.092, "b": 17.69, "c": 3.036}, "sites": [["Mo", "4c", 0, 0.0746, 0.25], ["Co", "4c", 0, 0.7953, 0.25], ["B", "4c", 0, 0.3706, 0.25], ["B", "4c", 0, 0.4742, 0.25], ["B", "4c", 0, 0.6825, 0.25]], "relaxed_in": "r²SCAN", "starting_structure": "a calculated one from the Alexandria database"}, "values": {"filled_shells": {"Mo 4d": {"electrons_per_atom": 5.1, "centre_eV": -4.74, "lower_mark_eV": -10.0, "upper_mark_eV": -0.9}, "Co 3d": {"electrons_per_atom": 7.8, "centre_eV": -2.54, "lower_mark_eV": -5.3, "upper_mark_eV": -0.9}, "B 2p": {"electrons_per_atom": 2.5, "centre_eV": -6.47, "lower_mark_eV": -11.1, "upper_mark_eV": -3.2}}, "states_at_the_fermi_level_per_eV_per_atom": 0.33, "mean_states_per_eV_per_atom_in_ranges_from_the_fermi_level": {"−1.5 to 0 eV": 0.46, "−0.3 to 0 eV": 0.33, "0 to 0.3 eV": 0.34, "0 to 1.5 eV": 0.53}, "shares_at_the_fermi_level_percent": {"Co 3d": 42, "Mo 4d": 36, "B 2p": 19, "the rest": 3}, "states_at_the_fermi_level_per_eV_per_atom_of_its_element": {"Mo 4d": 0.59, "Co 3d": 0.69, "B 2p": 0.11}}, "ground_state": {"method": "r²SCAN", "program": "our DFT code", "energy_above_hull_meV_per_atom": 71, "magnetic_order": "none"}, "notes_on_the_results": {"notes": ["Within 1.5 eV of the Fermi level the density of states, per eV and atom and averaged over about 0.1 eV, is highest (0.89) at the lower end of that range. Within 1.5 eV of the Fermi level it is lowest (0.26) at −0.45 eV."]}, "run_times": {"this_property": ["Our DFT code, r²SCAN single point with density of states (10 atoms, 12×12×12 k-mesh, 22×22×22 k-mesh for the density of states): 35 s on 16 vCPUs (AMD EPYC)."]}}